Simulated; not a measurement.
{"formula": "TlMnCl3", "space_group": "Pnma", "property": "magnetic ordering temperature, exchange couplings and magnons", "method": {"name": "r²SCAN+U (U = 1.7 eV on Mn) fit to collinear orders' energies, with a classical Monte Carlo", "program": "The DFT code and UppASD 6.0.2", "known_error": "On oxides and fluorides with a U it was mostly too low, and came within a quarter of the measured ordering temperature for 7 of 9 in our first test but only 1 of 11 in a second, where it gave 0.1 to 2 times the measured one, and it was far too high for a ferromagnetic iodide."}, "notes": ["The couplings are from the energies of collinear orders, with the relaxed crystal held. 15 runs were made, in cells of up to 40 atoms. The k-meshes have 12 to 24 points.", "The magnons are from linear spin-wave theory without anisotropy.", "The Curie–Weiss temperature is much rougher than an ordering temperature, and can have the wrong sign where couplings compete.", "A coupling's neighbours are the number of such pairs that an atom of its first site has, on average.", "With the same couplings, quantum spins S would have mean-field and Curie–Weiss temperatures (S + 1)/S times as large as these classical ones.", "With a U the couplings and magnons may still be too strong. Classical spins order too low, which can hide that in the temperature.", "The values leave out spin–orbit coupling.", "The remaining notes are on the crystal's structure and ground state.", "In our tests on five chlorides and bromides, the gap in r²SCAN with a U was up to 1.5 eV too narrow.", "With spin–orbit coupling a gap in r²SCAN+U is usually too narrow, so it needn't be nearer the real one than the gap without.", "r²SCAN+U can choose the wrong magnetic order, or give one to a crystal that really has none."], "caution": "The crystal's structure or ground state is in some doubt; see the notes after the results.", "values": {"neel_temperature_K": 88, "mean_field_temperature_K": 128, "curie_weiss_temperature_K": -155, "model_keeps_the_order": true, "magnon_bandwidth_meV": 13, "fastest_magnon_speed_km_per_s": 5.9, "mean_spins_with_what_they_induce_μB": {"Mn": 5.0}, "chief_couplings": [{"pair": "Mn–Mn", "distance_Å": 5.01, "neighbours": 4, "spins": "opposed", "J_meV": -6.04}, {"pair": "Mn–Mn", "distance_Å": 5.04, "neighbours": 2, "spins": "opposed", "J_meV": -6.15}, {"pair": "Mn–Mn", "distance_Å": 7.07, "neighbours": 2, "spins": "parallel", "J_meV": -0.31}, {"pair": "Mn–Mn", "distance_Å": 7.1, "neighbours": 2, "spins": "parallel", "J_meV": -0.3}, {"pair": "Mn–Mn", "distance_Å": 7.1, "neighbours": 4, "spins": "parallel", "J_meV": -0.29}, {"pair": "Mn–Mn", "distance_Å": 7.1, "neighbours": 4, "spins": "parallel", "J_meV": -0.28}]}, "measured": ["Measured on TlMnCl3 (phase not stated): Curie-Weiss temperature -231 K.", "Measured on TlMnCl3 (Pm-3m): Curie-Weiss temperature -231 K (powder, fit above 160 K).", "Measured on TlMnCl3 (phase not stated): Curie-Weiss temperature -259 K.", "Measured on TlMnCl3 (phase not stated): Néel temperature 118 K (neutron scattering).", "Measured on TlMnCl3 (phase not stated): Néel temperature 118 K (weakly ferromagnetic at 108 K)."], "structure": {"cell": {"a": 7.092, "b": 10.077, "c": 7.074}, "sites": [["Tl", "4c", 0.0303, 0.25, 0.5052], ["Mn", "4a", 0, 0, 0], ["Cl", "4c", 0.4976, 0.25, 0.4552], ["Cl", "8d", 0.2189, 0.5226, 0.2812]], "relaxed_in": "r²SCAN+U (U = 1.7 eV on Mn)", "starting_structure": "a calculated one from the Materials Project"}, "ground_state": {"method": "r²SCAN+U", "program": "dft", "energy_above_hull_meV_per_atom": 9, "magnetic_order": "antiferromagnetic"}, "notes_on_the_results": {"notes": ["They are fitted to E = −Σ J e·e over pairs of unit vectors, so a positive J favours parallel spins. There are 7 couplings, out to 8.7 Å, which take in those of longer bonds. Of the couplings, 1 is too small to tell from none, and taken as none. The fit has no separate term for one bond within that reach, at 8.70 Å, so its coupling is either missing or taken in by others. The fit misses the energies by 0.10 meV per spin, where those energies span 37 meV per spin.", "All of one atom's couplings add up to: Mn +33.0 meV. In such a sum each counts as positive where it favours this order. In the model, parallel spins lie 36 meV per spin above this order, with the structure held.", "In the model this order is stable against every small turn, so no spiral, canting or other order lies lower.", "The remaining notes are on the crystal's structure and ground state.", "The crystal lies 9 meV per atom above another structure of this formula, one from the Materials Project in space group Pnma too but with its atoms arranged differently."]}, "run_times": {"this_property": ["r²SCAN+U single point, 4 runs (20 atoms, 24 k-points, spin-polarised): 34 to 45 s each on 4 vCPUs (Intel Xeon), summing to 2.6 min.", "r²SCAN+U single point, 11 runs (40 atoms, spin-polarised): from 8 s to 21 s (both of those: 12 k-points) on 16 vCPUs, summing to 3.2 min.", "UppASD, classical Heisenberg Monte Carlo temperature scan with the model's ground state and spin waves (4 spins and 36 couplings per cell, supercells of some thousands of spins): 22 s on 16 vCPUs (AMD EPYC).", "Together these used 68 vCPU-minutes."]}}